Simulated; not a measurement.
{"formula": "NiRh6Pd", "space_group": "C2/m", "property": "relaxed structure and formation energy", "method": {"name": "r²SCAN", "program": "dft", "known_error": "On magnetic metals in our tests, it missed measured formation enthalpies by 0.08 eV per atom and volumes by 2% on average. Its competing phases and elements may have used any of our builds. Put on one zero, their energies agreed within 0.13 meV per atom in nine of ten, but about one magnetic run in fifty ended in another state."}, "notes": ["A learned potential took the relaxation's first steps, and DFT finished it. No distortion of lower symmetry was looked for, except any that an order of spins or orbitals brings, so the crystal may be unstable against one.", "The hull is built from a list of measured and predicted phases of these elements, in the same method. Most of those were relaxed by a learned potential and then loosely by DFT, which in a few left the potential's cell as it was.", "In our tests the cohesive energies of 22 transition metals missed by 0.4 eV per atom on average, and a compound carries its elements' errors in proportion.", "The states at the Fermi level are averaged over about 0.1 eV.", "A label such as Rh1 counts that element's sites, in the structure's order.", "The formation energy is relative to ferromagnetic fcc Ni, fcc Rh and fcc Pd (ferromagnetic in r²SCAN, unlike the real metal; the moments lower that metal by about 10 meV per Pd atom).", "Our list of phases has no other structure of this formula, so none was compared.", "r²SCAN can give a metal moments that are too large, or that the real one lacks, and can choose the wrong order."], "values": {"formation_energy_eV_per_atom": 0.05, "energy_above_hull_meV_per_atom": 54, "cohesive_energy_eV_per_atom": 5.12, "band_gap_eV": 0.0, "states_at_fermi_level_per_eV_per_atom": 1.19, "unenhanced_sommerfeld_coefficient_mJ_per_K2_per_mol_of_atoms": 2.81, "density_g_per_cm3": 11.98, "volume_Å3_per_atom": 13.56, "magnetic_order": "ferromagnetic", "kind_of_order_is_decided_in_this_method": true, "net_moment_μB_per_formula_unit": 2.77, "dimensions_of_bonding": 3, "is_polar": false, "nearest_neighbours_Å": {"Rh–Rh": 2.61, "Ni–Rh": 2.63, "Rh–Pd": 2.69}, "neighbours": {"Ni": "12 Rh (4 at 2.63, 2 at 2.64 and 6 at 2.67 Å) [cuboctahedron]", "Rh1": "1 Ni at 2.64 Å, 8 Rh at 2.65 to 2.76 Å and 3 Pd at 2.69 Å [cuboctahedron]", "Rh2": "8 Rh at 2.61 to 2.69 Å, 3 Ni at 2.67 Å and 1 Pd at 2.71 Å [cuboctahedron]", "Rh3": "8 Rh at 2.61 to 2.76 Å, 2 Ni at 2.63 Å and 2 Pd at 2.72 Å [cuboctahedron]", "Pd": "12 Rh (6 at 2.69, 2 at 2.71 and 4 at 2.72 Å) [cuboctahedron]"}, "shortest_distances_of_other_pairs_Å": {"Ni–Ni": 3.78, "Pd–Pd": 3.78, "Ni–Pd": 3.79}, "lowest_mixture_of_other_formulas": [{"formula": "Rh", "share_of_atoms": 0.729}, {"formula": "NiPd3", "space_group": "P4/mmm", "share_of_atoms": 0.167, "formation_energy_eV_per_atom": -0.023, "structure_is_by_analogy": true}, {"formula": "Ni4Rh", "space_group": "I4/m", "share_of_atoms": 0.104, "formation_energy_eV_per_atom": -0.002, "structure_is_from": "Alexandria"}], "energy_above_that_mixture_meV_per_atom": 54}, "structure": {"cell": {"a": 8.472, "b": 3.78, "c": 7.573, "beta": 116.55}, "sites": [["Ni", "2a", 0, 0, 0], ["Rh", "4i", 0.2469, 0, 0.3684], ["Rh", "4i", 0.2519, 0, 0.8799], ["Rh", "4i", 0.4988, 0, 0.7574], ["Pd", "2c", 0, 0, 0.5]], "relaxed_in": "r²SCAN", "before_relaxation": {"source": "a calculated one from the Alexandria database", "space_group": "C2/m", "cell": {"a": 8.576, "b": 3.821, "c": 7.66, "beta": 116.49}, "sites": [["Ni", "2a", 0, 0, 0], ["Rh", "4i", 0.247, 0, 0.3687], ["Rh", "4i", 0.252, 0, 0.8799], ["Rh", "4i", 0.4989, 0, 0.7566], ["Pd", "2c", 0, 0, 0.5]]}}, "run_times": {"relaxation_and_ground_state": ["The learned potential PET-OMat, first guess at the structure, which DFT may not use (8 atoms): 13 s on 4 vCPUs (AMD EPYC).", "r²SCAN single point, 3 runs (8 atoms): from 9 s (288 k-points, light settings) to 41 s (288 k-points, spin-polarised, light settings) on 4 vCPUs, summing to 64 s.", "r²SCAN single point, 13 runs (spin-polarised): from 8 s (8 atoms, 480 k-points, light settings) to 1.9 min (32 atoms, 120 k-points, light settings) on 16 vCPUs, summing to 8.4 min.", "r²SCAN relaxation, 5 runs (spin-polarised): from 18 s (8 atoms, 400 k-points, 4 steps) to 2.5 min (32 atoms, 120 k-points, 4 steps) on 16 vCPUs, summing to 5.5 min.", "r²SCAN single point with band energies, 2 runs (8 atoms, 960 k-points, bands at 294 k-points, spin-polarised): 25 to 30 s each on 16 vCPUs (AMD EPYC).", "Together these used 4.0 vCPU-hours."]}}